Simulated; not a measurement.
{"step": "Ti(NH3)I3* → Ti(NH2)I3* + H*", "face": "TiN(100)", "about": "Part of a network of reactions for the thermal atomic layer deposition of TiN on itself. The slab was cut from the crystal at rev-vdW-DF2's lattice (a = 4.230 Å), and is 6.4 Å thick, with its lowest 50% of atoms held and N and Ti outermost. In rev-vdW-DF2 it had the lowest surface energy of 6 endings with the film's own formula, of 6 low-index faces that aren't polar, each in its smallest cell. In rev-vdW-DF2's tests of this slab with Cl, CO and an adatom, a finer k-mesh than the energies' moved an energy of adsorption by up to 0.03 eV (1.4%), a wider cell (where the site was the same) by 0.010 eV (0.5%), and more held layers by 0.12 eV (6.2%), where the percentages are of those energies' mean size. Its low work function can bring the program's warning of density in the vacuum, but 7.5 Å more vacuum moved the energies of NH₃, NH₂ and Br by under 0.001 eV (0.1% of their binding). Vibrations are taken on a rigid slab, so by the reduced mass the stretch of a bond to one of its N, other than H's, can be a quarter or more too low.", "method": "Plane-wave PAW DFT in our DFT code. rev-vdW-DF2 made the structures and vibrations, from starts that learned potentials proposed, and r²SCAN+rVV10, optB88-vdW and RPBE are single points on those structures. optB88-vdW is close kin to rev-vdW-DF2, so their agreement shows little, and RPBE has no dispersion, so it binds large fragments too weakly. A star marks what is adsorbed. Each fragment is alone in its cell on a clean face, where a film that grows is crowded and rough. Energies are electronic, with no zero-point energy unless they say so. The slab is Ti48N48, with its lowest 48 atoms held, in a cell of 1.07 nm² by 22.5 Å, with a dipole correction. Its k-mesh is 2×2 shifted for structures and 3×3 for energies, which are extrapolated from a Gaussian smearing of 0.2 eV. Each energy had a search for lower electronic states. rev-vdW-DF2's also tested for a magnet, and the other methods have spin only where it found one. Wavenumbers are with the slab held still, so by the reduced mass the stretch of a bond to one of its atoms is too low, by up to about half where that atom is much the lighter. Reactants and products are each at their lowest found, and apart, from runs that aren't among those timed here. Atoms count as bonded within 1.22 times the sum of their covalent radii plus 0.1 Å, and hollows of different stacking aren't told apart.", "search": "The learned potential PET-MAD began 18 scans and 40 guesses with the bonds half made, and refined the lowest, which it also tried at 24 other places. Another learned potential climbed from 32 copies of the lowest tops. DFT tried 2 of the lowest paths, and a lower one may exist. Moves between sites and conformers are taken to be faster than the step. One calculator jumped between all these structures, which is the likely cause of any warning on its trajectory's energy.", "known_errors": ["Against 15 barriers of small molecules on Ru, Rh, Ir and NiAl, derived from measurements (three are those of functionals that match molecular beams, one of them RPBE), the mean absolute error was 0.41 eV (46% of the mean size) in rev-vdW-DF2, 0.50 (55%) in r²SCAN+rVV10, 0.35 (39%) in optB88-vdW and 0.16 (18%) in RPBE. On average rev-vdW-DF2 put the 7 from the gas 0.56 eV (77%) too low, the 5 splittings on the surface 0.29 eV (31%) too low and the 3 recombinations 0.28 eV (22%) too high. In rev-vdW-DF2, 29 differences between them of over 0.2 eV (0.87 on average) were 58% off, and 86% had the right sign. So rev-vdW-DF2 missed our pass mark (0.2 eV and 25%, with differences under 50% off and 85% right in sign). RPBE met it. Trends between faces are barely tested. No measured case had a halogen, a precursor or a large ligand, or was on Mo or a silicide.", "In all 26 whole reactions that were checked against tabulated enthalpies (of metal halides, carbonyls and RuO₄), all four methods put the way from the gaseous precursor to the film too far uphill, by a mean 1.6 to 1.9 eV a molecule (47% to 57% of the mean size). Their spread doesn't show this error, and how it's shared among the steps is unknown.", "A random 162 steps were searched again on PET-MAD alone, about three times as hard and from another seed. In rev-vdW-DF2 its top was over 0.1 eV lower (about 14% of a typical barrier) in 24, and that much higher in 11. Only 10 of the lower ones were converged saddles that lead to the products, and those were at most 0.5 eV lower.", "As a test of the program alone, VASP made r²SCAN+rVV10 single points on the same structures for 1099 steps of smaller fragments without spin. Its barriers differed from our DFT code's by a mean 0.004 eV (0.6% of their mean size), and by at most 0.03."], "outcome": "The top is a saddle that was converged on DFT's forces, with a negative curvature along its mode. DFT relaxations from its two sides gave the structures before and after it. Those could stop at 0.05 eV/Å, so either may be a shelf and no true minimum.", "top_above_the_reactants_eV": {"rev-vdW-DF2": 0.46, "r²SCAN+rVV10": 0.52, "optB88-vdW": 0.51, "RPBE": 0.6, "range": "0.14 eV, 27% of their mean size (0.06 eV without RPBE)"}, "reaction_energy_eV": {"rev-vdW-DF2": -0.52, "r²SCAN+rVV10": -0.6, "optB88-vdW": -0.62, "RPBE": -0.47, "range": "0.15 eV, 27% of their mean size (0.10 eV without RPBE)", "signs": "agree"}, "rates": {"about": "By transition-state theory, at kT/h over the highest in free energy of the top and the two sides, with no tunnelling, diffusion or count of equivalent paths. Where two fragments meet, a constant is per site, and is to be multiplied by both coverages. The adsorbate's atoms vibrate harmonically on a rigid slab, with imaginary modes and those under 50 cm⁻¹ raised to that, which understates the entropy of what is loosely bound.", "°C": [200, 300, 400], "forward": {"rev-vdW-DF2_zero_point_change_to_the_top_eV": -0.13, "rev-vdW-DF2_prefactor_over_the_top_at_300_°C_per_s": "1.7e+12", "log10_rate_constant_per_s": {"rev-vdW-DF2": [8.7, 9.3, 9.8], "r²SCAN+rVV10": [8.1, 8.8, 9.3], "optB88-vdW": [8.1, 8.9, 9.4], "RPBE": [7.3, 8.1, 8.7], "range": [1.4, 1.2, 1.1], "range_without_RPBE": [0.6, 0.5, 0.5]}}, "backward": {"rev-vdW-DF2_zero_point_change_to_the_top_eV": 0.02, "rev-vdW-DF2_prefactor_over_the_top_at_300_°C_per_s": "7.0e+12", "log10_rate_constant_per_s": {"rev-vdW-DF2": [2.1, 4.0, 5.3], "r²SCAN+rVV10": [0.6, 2.8, 4.3], "optB88-vdW": [0.5, 2.7, 4.2], "RPBE": [1.2, 3.3, 4.7], "range": [1.6, 1.3, 1.1], "range_without_RPBE": [1.6, 1.3, 1.1]}}}, "in_rev-vdW-DF2": {"apart": {"Ti(NH3)I3*": "Ti to 1 N and 4 Ti; I to 1 Ti (×3); N to 1 Ti", "Ti(NH2)I3*": "Ti to 1 N and 4 Ti; I to 1 Ti (×3); N to 1 Ti", "H*": "H to 1 Ti"}, "along_the_path": {"before": {"eV_against_the_top_on_the_structures_mesh": -0.47, "parting_N5–H8_Å": 1.04, "bonded": "Ti to 1 N and 4 Ti; I to 1 Ti (×3); N to 1 Ti"}, "top": {"eV_against_the_top_on_the_structures_mesh": 0.0, "parting_N5–H8_Å": 1.37, "bonded": "Ti to 1 N and 4 Ti; I to 1 Ti (×3); N to 1 Ti; H to 1 N and 1 Ti"}, "after": {"eV_against_the_top_on_the_structures_mesh": -0.54, "parting_N5–H8_Å": 2.29, "bonded": "Ti to 1 N and 4 Ti; I to 1 Ti (×3); N to 1 Ti; H to 1 N"}}, "at_the_top": {"bonds_to_the_slab_Å": {"Ti1–N(s)": [1.97], "Ti1–Ti(s)": [2.83, 3.04, 3.05, 3.16], "I2–Ti(s)": [2.98], "I3–Ti(s)": [2.98], "I4–Ti(s)": [2.89], "N5–Ti(s)": [2.24], "H8–N(s)": [1.35], "H8–Ti(s)": [1.95]}, "own_bonds_Å": {"Ti1–I2": 2.76, "Ti1–I3": 2.76, "Ti1–I4": 2.81, "Ti1–N5": 2.26, "N5–H6": 1.03, "N5–H7": 1.03}, "bader_charge_e": -0.36, "bader_charges_e": {"Ti1": 1.49, "I2": -0.57, "I3": -0.57, "I4": -0.57, "N5": -1.24, "H6": 0.36, "H7": 0.36, "H8": 0.4}, "work_function_eV": {"clean": 3.17, "with_it": 4.07}, "d_band_centre_of_the_bonded_atoms_when_clean_eV": 0.79, "moment_of_the_cell_μB": 0.38, "largest_move_of_a_slab_atom_Å": 0.16, "wavenumbers_cm-1": "1413i 32 46 50 69 76 80 84 96 110 192 199 245 297 388 414 541 681 776 1283 1469 1544 3316 3401", "structure_Å": "Ti1 0.00 0.00 2.04; I2 -2.61 -0.38 2.87; I3 2.55 0.64 2.87; I4 0.53 -2.64 2.85; N5 -0.44 2.21 2.12; H6 -1.30 2.26 2.68; H7 0.33 2.59 2.68; H8 -0.65 3.24 1.24; Ti(s) -2.12 -0.65 -0.05; Ti(s) -0.37 1.84 -0.09; Ti(s) 2.21 0.21 -0.05; Ti(s) 0.46 -2.35 -0.02; N(s) 0.05 -0.23 0.09; N(s) -0.79 3.94 0.09"}}, "run_times": ["a search for a fragment's poses with the learned potential PET-MAD (104 atoms): 959 s on 16 vCPUs (Intel Xeon).", "a search for a step's saddles with the learned potential PET-MAD (104 atoms): 1,310 s on 16 vCPUs (Intel Xeon).", "rev-vdW-DF2 search for a saddle and its ends in our DFT code, with the learned potential PET-MAD choosing the steps (104 atoms): 895 s on 16 vCPUs (AMD EPYC).", "rev-vdW-DF2 relaxation of a slab in our DFT code (96 atoms): 72 s on 16 vCPUs (Intel Xeon).", "rev-vdW-DF2 single point on a slab in our DFT code, with a search for lower electronic states, 2 runs (96 atoms): 50 to 317 s each on 16 vCPUs (AMD EPYC, Intel Xeon).", "r²SCAN+rVV10 single point on a slab in our DFT code, with a search for lower electronic states (96 atoms): 131 s on 16 vCPUs (AMD EPYC).", "optB88-vdW single point on a slab in our DFT code, with a search for lower electronic states (96 atoms): 105 s on 16 vCPUs (Intel Xeon).", "RPBE single point on a slab in our DFT code, with a search for lower electronic states (96 atoms): 47 s on 16 vCPUs (Intel Xeon).", "searches for saddles and their ends with a learned potential, and not DFT (104 atoms): 15 s on one shared H100.", "rev-vdW-DF2 single point on a slab in our DFT code, with a search for lower electronic states (104 atoms): 397 s on 32 vCPUs (AMD EPYC).", "r²SCAN+rVV10 single point on a slab in our DFT code, with a search for lower electronic states (104 atoms): 268 s on 32 vCPUs (AMD EPYC).", "optB88-vdW single point on a slab in our DFT code, with a search for lower electronic states (104 atoms): 344 s on 32 vCPUs (AMD EPYC).", "RPBE single point on a slab in our DFT code, with a search for lower electronic states (104 atoms): 154 s on 32 vCPUs (Intel Xeon).", "rev-vdW-DF2 force constants of an adsorbate by finite differences in our DFT code, 2 runs (104 atoms): 785 to 1,061 s each on 16 vCPUs (AMD EPYC)."]}